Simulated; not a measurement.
{"formula": "RhH2Cl6", "space_group": "C2/c", "property": "magnetic ground state among collinear orders", "method": {"name": "r²SCAN+rVV10", "program": "dft", "known_error": "On insulators without a U in our tests, it told rightly whether a magnet has a net moment or is an antiferromagnet in 124 of 135, missed measured ordered moments by 0.4 μB on average, and gave an order to 9 of 22 that really have none. Its competing phases and elements may have used any of our builds. Put on one zero, their energies agreed within 0.13 meV per atom in nine of ten, but about one magnetic run in fifty ended in another state."}, "notes": ["The moments are spins alone, and a site's is that within a sphere whose radius is about 0.4 of its atom's shortest bond. That holds only a third to three quarters of a 4d or 5d ion's spin.", "A label such as Cl2 counts that element's sites, in the structure's order.", "Without a U, the gap in r²SCAN+rVV10 of a compound with moments on an open d shell can be several times too narrow."], "caution": "Some of these results are doubtful; see the notes after them.", "structure": {"cell": {"a": 12.109, "b": 10.638, "c": 5.96, "beta": 98.63}, "sites": [["Rh", "4e", 0, 0.0857, 0.25], ["H", "8f", 0.123, 0.4773, 0.7929], ["Cl", "8f", 0.1064, 0.0782, 0.6136], ["Cl", "8f", 0.1163, 0.2287, 0.1352], ["Cl", "8f", 0.1298, 0.4091, 0.614]], "relaxed_in": "r²SCAN+rVV10", "starting_structure": "a calculated one from the Alexandria database"}, "values": {"magnetic_order": "antiferromagnetic", "kind_of_order_is_decided_in_this_method": true, "net_moment_μB_per_formula_unit": 0.0, "site_moments_μB": {"Rh": [0.47, -0.47], "Cl2": [0.13, -0.13]}, "list_of_orders": [{"order": "the ground state's order (spins opposed in all of the Rh–Rh pairs at 3.49 Å and all at 7.24 Å)", "energy_meV_per_magnetic_atom": -2.4}, {"order": "spins opposed in all of the Rh–Rh pairs at 3.49 Å and half at 7.24 Å", "energy_meV_per_magnetic_atom": -1.8}, {"order": "spins opposed in none of the Rh–Rh pairs at 3.49 Å and all at 7.24 Å", "energy_meV_per_magnetic_atom": -1.5}, {"order": "spins opposed in half of the Rh–Rh pairs at 3.49 Å and all at 7.24 Å", "energy_meV_per_magnetic_atom": -1.5}, {"order": "parallel spins", "energy_meV_per_magnetic_atom": 0}]}, "ground_state": {"method": "r²SCAN+rVV10", "program": "dft", "energy_above_hull_meV_per_atom": 72}, "notes_on_the_results": {"notes": ["By their coarse meshes of k-points, the list's energies can be several meV off.", "Spins are opposed in all of the Rh–Rh pairs at 3.49 Å. The spins form alternating (001) layers, 2.9 Å apart.", "This is the lowest state found from 15 collinear starts. The list's distances and energies, per Rh, are from rougher runs with fewer k-points, on the structure relaxed from parallel spins. With the full k-points, and relaxed only where that promised a gain, this state lies 2.5 meV per Rh below parallel spins. Relaxing this order promised next to no gain, so its structure is the one to which the parallel start relaxed. The list leaves out further states, from −1.1 up.", "The ground state leaves out spin–orbit coupling, which is strong on Rh, and can change or remove the moments, and with them the order and any gap."]}}